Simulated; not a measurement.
{"formula": "K3RhF6", "space_group": "C2/m", "property": "spin–orbit splittings at the band edges", "method": {"name": "r²SCAN with spin–orbit coupling", "program": "dft", "known_error": "In our tests on 11 semiconductors with no atom heavier than tellurium, r²SCAN's split-off energies were typically 5% under the measured ones (in Carrier and Wei, arXiv:cond-mat/0403409), while its gaps are usually too narrow, and its spin splittings have had only one test against measurement (Sakano et al., arXiv:1205.3005)."}, "notes": ["The bands, and so the gap, were made self-consistent with spin–orbit coupling, with no atom moved.", "The crystal has an inversion, which with time reversal keeps every level twofold, so no band's spins are split.", "Coordinates of k are in the reciprocal axes of the conventional cell.", "The remaining notes are on the crystal's structure and ground state.", "In our tests on compounds of Rh, Ir, Pd, Pt or Au with oxygen or a halogen, the gap in r²SCAN was typically 30 to 50% narrower than HSE06's, which may itself be too wide."], "values": {"r²SCAN_gap_without_the_coupling_eV": 2.82, "r²SCAN_gap_with_the_coupling_eV": 2.71, "valence_top_at": "zone-boundary point k = (0.5, 0.5, 0)", "conduction_bottom_at": "zone-boundary point k = (1, 0, 0)", "valence_split_off_energy_eV": 0.24, "valence_spin_splitting_meV": 0, "valence_spin_splitting_coefficient_α_eV_Å": 0, "conduction_spin_splitting_meV": 0, "conduction_spin_splitting_coefficient_α_eV_Å": 0}, "structure": {"cell": {"a": 10.421, "b": 6.055, "c": 6.324, "beta": 123.15}, "sites": [["K", "2a", 0, 0, 0], ["K", "4i", 0.2396, 0, 0.7274], ["Rh", "2d", 0, 0.5, 0.5], ["F", "4i", 0.289, 0, 0.19], ["F", "8j", 0.0591, 0.2702, 0.3449]], "relaxed_in": "r²SCAN", "starting_structure": "a calculated one from the Open Quantum Materials Database"}, "ground_state": {"method": "r²SCAN", "program": "dft", "energy_above_hull_meV_per_atom": 18, "magnetic_order": "none"}, "notes_on_the_results": {"notes": ["Without the coupling, the valence edge at the zone-boundary point k = (1, 0, 0) has three levels within 147 meV. With it, the second pair of levels there lies 208 meV lower than the first, and the third 309 meV lower. That fits one threefold level which the crystal field has split, with a split-off energy of 237 meV, though the levels' orbitals weren't examined. The coupling has the reverse of its sign in p orbitals, so papers often give this energy a minus sign.", "Without the coupling, the conduction edge isn't a threefold level that lies clear of the other bands, so it gets no split-off energy.", "The remaining notes are on the crystal's structure and ground state.", "The crystal lies 18 meV per atom above another structure of this formula, one built by analogy with a form of K₃RhCl₆, in space group P2_1/c."]}, "run_times": {"this_property": ["r²SCAN+SOC single point with band energies (10 atoms, 60 k-points, with a search for the band edges over many further k-points): 13 s on 16 vCPUs (Intel Xeon)."]}}